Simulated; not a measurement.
{"material": "Bi₂Te₂S on WSe₂", "family": "stacked monolayers of unlike semiconductors", "design": {"first": "WSe2", "second": "Bi2Te2S"}, "what": "The band offsets of one monolayer on another. The barrier for an electron is the second sheet's conduction edge less the first's, and for a hole the first's valence edge less the second's. Where a sheet's two faces are of different elements, the one named last faces the other sheet. A polar sheet's free structure may be given either way up. No sheet's stability was tested. Structures are Cartesian, in Å.", "method": "The programs are VASP 6.6.1 (our patched build r9) and our DFT code, both without spin polarisation. Each free sheet is relaxed in r²SCAN+rVV10 in VASP, within its structure type, after a rough relaxation in PBEsol. Its band edges against the vacuum are from HSE06 in VASP, plus a shift by spin–orbit coupling. Its r²SCAN edges, which are given for comparison, are also VASP's, without the coupling. For WSe₂, the spin–orbit shift is from r²SCAN in VASP. For Bi₂Te₂S, the spin–orbit shift is the difference between HSE06's bands with and without the coupling, in our DFT code. That sheet's bands are then interpolated onto a finer k-mesh, with the help of r²SCAN's bands with the coupling, also from our DFT code. A slightly strained common cell gives the spacing, the binding and the dipole that joining makes, which is added to the offsets. The stack is relaxed in r²SCAN+rVV10 in VASP, with no dipole correction. Its binding and dipole are from single points in r²SCAN+rVV10 in our DFT code, with a dipole correction and without spin–orbit coupling. The common cell stands for a twisted or incommensurate stack, on which the spacing and binding depend. The sheets' mixing of states and screening of each other are left out, as are excitons, and an alloy is one ordered cell. The check against measurements used only VASP, with spin–orbit shifts from r²SCAN, so the steps in our DFT code are untested against measurement.", "check_against_measurements": {"summary": "No barrier for electrons was scored against a measurement in this family. Five between dichalcogenides of Mo, W or Pt were missed by 0.07 eV on average (Baranowski 2017, Li 2021, Catanzaro 2023, Zhao 2024, Zhang 2025). The one that was found for another sheet, from MoS₂ into BN, is converted from two measurements for holes that disagree (Xing 2020, Huberich 2026), and the calculation is 1.3 eV under their mean. The barrier for holes failed its check, mostly through doubtful measurements that it missed by up to 2.8 eV, as from WSe₂ into SnS₂ (Zribi 2019). It was 0.4 to 0.5 eV too small into BN from three dichalcogenides (Ulstrup 2019, Sushko 2020, Magorrian 2022), and 0.4 too large from MoSe₂ into PbI₂ (Xiao 2020). From WS₂ into GaS it is 0.97 eV, against 0.58 for stoichiometric GaS and 0.92 for a sulphur-poor film (Lu 2021). The least change below is a guess from those misses. No binding energy was checked.", "properties": {"barrier for electrons": {"bar": "unchecked", "least_change_taken_as_resolved": "0.6 eV"}}, "failed": {"barrier for holes": "an error in a change of 1.12 eV, against a bar of 0.35 and 1.07 for predicting no change, mostly through three doubtful measurements among nine"}}, "caution": "Some of these results are doubtful; see the notes after them.", "first": {"name": "WSe2", "formula": "WSe2", "structure_type": "trigonal prisms, like MoS₂", "edges_against_the_facing_vacuum_eV": {"r2SCAN": {"valence": -5.308, "conduction": -3.622}, "HSE06": {"valence": -5.493, "conduction": -3.472}, "HSE06_with_spin_orbit_shift": {"valence": -5.248, "conduction": -3.527}}, "edges_in_this_cell's_zone": ["K", "K"], "gap_eV": 1.72, "least_direct_gap_eV": 1.72, "vacuum_rise_from_far_to_facing_side_eV": -0.0, "before_relaxing": {"symbols": ["Se", "W", "Se"], "cell": [[3.3667, 0.0, 0.0], [-1.68335, 2.915648, 0.0], [0.0, 0.0, 17.362545]], "positions": [[-0.0, 1.943765, 7.0], [0.0, 0.0, 8.681272], [-0.0, 1.943765, 10.362545]]}, "relaxed": {"symbols": ["Se", "W", "Se"], "cell": [[3.304491, 0.0, 0.0], [-1.652245, 2.861773, 0.0], [0.0, 0.0, 17.333978]], "positions": [[-0.0, 1.907849, 7.0], [-0.0, 0.0, 8.666989], [-0.0, 1.907849, 10.333978]]}}, "second": {"name": "Bi2Te2S", "formula": "Bi2Te2S", "structure_type": "five planes, like Bi₂Te₃", "edges_against_the_facing_vacuum_eV": {"r2SCAN": {"valence": -5.664, "conduction": -4.424}, "HSE06": {"valence": -5.842, "conduction": -4.404}, "HSE06_with_spin_orbit_shift": {"valence": -5.607, "conduction": -5.032}}, "edges_in_this_cell's_zone": ["0.12 Å⁻¹ from Γ", "Γ"], "gap_eV": 0.576, "least_direct_gap_eV": 0.724, "vacuum_rise_from_far_to_facing_side_eV": 0.0, "before_relaxing": {"symbols": ["Te", "Bi", "S", "Bi", "Te"], "cell": [[4.5, 0.0, 0.0], [-2.25, 3.897114, 0.0], [0.0, 0.0, 18.231097]], "positions": [[0.0, 0.0, 7.0], [0.0, 2.598076, 8.5], [2.25, 1.299038, 9.115549], [0.0, 0.0, 9.731097], [0.0, 2.598076, 11.231097]]}, "relaxed": {"symbols": ["Te", "Bi", "S", "Bi", "Te"], "cell": [[4.242655, 0.0, 0.0], [-2.121328, 3.674247, 0.0], [0.0, 0.0, 21.050007]], "positions": [[0.0, 0.0, 7.0], [0.0, 2.449498, 8.779352], [2.121328, 1.224749, 10.525004], [-0.0, 0.0, 12.270655], [0.0, 2.449498, 14.050007]]}}, "alignment": "type II, with electrons in Bi₂Te₂S and holes in WSe₂, 0.25 eV apart", "barriers_from_first_into_second_eV": {"electron": -1.468, "hole": 0.324}, "stack": {"principal_strains": [[-0.0146, -0.0146], [0.0153, 0.0153]], "spacing_A": 3.634, "rigid_binding_meV_per_A2": 15.17, "rise_of_second_sheet_by_the_dipole_eV": 0.036, "before_relaxing": {"symbols": ["Se", "W", "Se", "Se", "W", "Se", "Se", "W", "Se", "Se", "W", "Se", "Se", "W", "Se", "Se", "W", "Se", "Se", "W", "Se", "Te", "Bi", "S", "Bi", "Te", "Te", "Bi", "S", "Bi", "Te", "Te", "Bi", "S", "Bi", "Te", "Te", "Bi", "S", "Bi", "Te"], "cell": [[8.615048, 0.0, 0.0], [4.307525, 7.460851, 0.0], [0.0, 0.0, 27.812985]], "positions": [[8.615049, 4.9739, 7.0], [7.384327, 6.395015, 8.666989], [8.615049, 4.9739, 10.333978], [3.076804, 3.908065, 7.0], [10.46113, 5.329179, 8.666989], [3.076804, 3.908065, 10.333978], [6.153606, 2.842229, 7.0], [4.922885, 4.263343, 8.666989], [6.153606, 2.842229, 10.333978], [9.230409, 1.776393, 7.0], [7.999688, 3.197507, 8.666989], [9.230409, 1.776393, 10.333978], [3.692164, 0.710557, 7.0], [2.461442, 2.131672, 8.666989], [3.692164, 0.710557, 10.333978], [11.076491, 7.105572, 7.0], [5.538245, 1.065836, 8.666989], [11.076491, 7.105572, 10.333978], [5.538246, 6.039736, 7.0], [0.0, 0.0, 8.666989], [5.538246, 6.039736, 10.333978], [2.463762, 3.900425, 20.812985], [4.617524, 2.65695, 19.033633], [2.463762, 1.413475, 17.287981], [2.463762, 3.900425, 15.54233], [4.617524, 2.65695, 13.762978], [6.771286, 3.900425, 20.812985], [8.925048, 2.65695, 19.033633], [6.771286, 1.413475, 17.287981], [6.771286, 3.900425, 15.54233], [8.925048, 2.65695, 13.762978], [0.31, 0.17, 20.812985], [6.771286, 6.387375, 19.033633], [4.617524, 5.1439, 17.287981], [0.31, 0.17, 15.54233], [6.771286, 6.387375, 13.762978], [4.617524, 0.17, 20.812985], [11.07881, 6.387375, 19.033633], [8.925048, 5.1439, 17.287981], [4.617524, 0.17, 15.54233], [11.07881, 6.387375, 13.762978]]}, "relaxed": {"symbols": ["Se", "W", "Se", "Se", "W", "Se", "Se", "W", "Se", "Se", "W", "Se", "Se", "W", "Se", "Se", "W", "Se", "Se", "W", "Se", "Te", "Bi", "S", "Bi", "Te", "Te", "Bi", "S", "Bi", "Te", "Te", "Bi", "S", "Bi", "Te", "Te", "Bi", "S", "Bi", "Te"], "cell": [[8.615048, 0.0, 0.0], [4.307525, 7.460851, 0.0], [0.0, 0.0, 27.988322]], "positions": [[8.614038, 4.975965, 7.007098], [7.383386, 6.394216, 8.694256], [8.61602, 4.974061, 10.384568], [3.075646, 3.908872, 7.005959], [10.459447, 5.329811, 8.690567], [3.073396, 3.909414, 10.380621], [6.155068, 2.844956, 7.004146], [4.921498, 4.261838, 8.690867], [6.159217, 2.842868, 10.375728], [9.232392, 1.779269, 7.000886], [8.002149, 3.198695, 8.689853], [9.232475, 1.768015, 10.364961], [3.690097, 0.708281, 7.00563], [2.463309, 2.131373, 8.689756], [3.692723, 0.710624, 10.380434], [11.072085, 7.105133, 7.0], [5.535995, 1.069038, 8.686041], [11.077034, 7.113412, 10.36131], [5.54143, 6.035304, 7.00276], [7.2e-05, -0.001216, 8.678605], [5.529957, 6.038605, 10.372275], [2.464899, 3.900599, 20.987995], [4.617214, 2.656559, 19.235681], [2.464971, 1.406212, 17.498744], [2.464264, 3.901821, 15.770925], [4.613478, 2.656978, 14.002434], [6.771559, 3.899273, 20.988058], [8.923052, 2.656214, 19.233454], [6.777387, 1.413902, 17.497391], [6.772039, 3.901017, 15.766647], [8.920302, 2.667639, 14.011089], [0.309995, 0.170017, 20.988322], [6.771016, 6.388359, 19.232451], [4.617777, 5.146634, 17.498337], [0.311058, 0.169865, 15.768995], [6.780893, 6.390286, 14.004408], [4.617683, 0.170691, 20.988088], [11.07943, 6.386719, 19.233546], [8.925167, 5.143345, 17.499406], [4.613468, 0.169966, 15.767931], [11.078271, 6.374575, 14.015315]]}}, "notes_on_the_results": {"warnings": ["One barrier is too near zero for this method to settle the type of alignment."]}, "run_times": ["HSE06 bands of a free sheet in our DFT code, on 12×12 k-points (5 atoms): 15 s on 16 vCPUs (AMD EPYC).", "HSE06 bands of a free sheet with spin–orbit coupling in our DFT code, on 12×12 k-points (5 atoms): 1,096 s on 16 vCPUs (Intel Xeon).", "r²SCAN bands of a free sheet with spin–orbit coupling in our DFT code, on 24×24 k-points (5 atoms): 25 s on 16 vCPUs (Intel Xeon).", "single point in r²SCAN+rVV10, in our DFT code, 3 runs (20 to 41 atoms): 30 to 40 s each on 8 vCPUs (AMD EPYC, Intel Xeon)."]}